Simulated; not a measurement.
{"formula": "C12H16O2", "space_group": "P-1", "property": "orbital make-up of the electronic states", "method": {"name": "r²SCAN+rVV10, with Löwdin's projections of the states", "program": "our DFT code", "known_error": "In our tests on 61 crystals, our DFT code and VASP agreed within 0.05 eV on a centre and 1 point on a share nine times in ten, but another choice of orbitals often changes a share by 10 to 60% of itself, and typically moves a centre by 0.1 eV, or by 0.3 for an early metal's d and 0.7 for a metal's p."}, "notes": ["Our DFT code projects the states on free atoms' orbitals, made orthogonal by Löwdin's method, and our own script averages over energy, so counts and shares are approximate.", "A shell's centre is the mean energy of the middle 80% of its filled states, over all its element's atoms, and its marks are the means around their 10% and 90% points. Its count includes its share of the bonds, so a formally empty shell has one too.", "What a shell has below the lowest energy that is counted, as in the 2s bands of N, O and F, is left out, so its count can be short.", "Energies are from the valence-band top, and states are counted down to −12 eV. A shell may have gaps between its marks, so its centre is a mean and needn't be a level. Weight in a distant band can pull a mark far out, and the centre too.", "The shares of the highest filled and the lowest empty state are means over any states that are degenerate with them. Those within 0.3 eV can differ, since a flatter band nearby can outweigh that state.", "The rest of the states lies in shells that aren't named, such as most elements' outer s, or in no orbital, as between the atoms.", "The remaining notes are on the crystal's structure and ground state.", "In a crystal of molecules, the gap in r²SCAN+rVV10 was typically 35 to 45% narrower than by G₀W₀ in our tests."], "structure": {"cell": {"a": 6.262, "b": 6.733, "c": 12.61, "alpha": 74.24, "beta": 77.62, "gamma": 68.33}, "sites": [["C", "2i", 0.0168, 0.2092, 0.0764], ["C", "2i", 0.0295, 0.7177, 0.6675], ["C", "2i", 0.0409, 0.5523, 0.7806], ["C", "2i", 0.0892, 0.8732, 0.7201], ["C", "2i", 0.1208, 0.9452, 0.2454], ["C", "2i", 0.1421, 0.6906, 0.8269], ["C", "2i", 0.1939, 0.1983, 0.3834], ["C", "2i", 0.1984, 0.3316, 0.7582], ["C", "2i", 0.2169, 0.0195, 0.1266], ["C", "2i", 0.2404, 0.599, 0.5909], ["C", "2i", 0.2721, 0.3566, 0.6343], ["C", "2i", 0.3909, 0.5831, 0.8503], ["H", "2i", 0.0742, 0.3289, 0.0108], ["H", "2i", 0.0815, 0.8537, 0.9603], ["H", "2i", 0.1234, 0.4605, 0.1721], ["H", "2i", 0.1894, 0.0707, 0.4584], ["H", "2i", 0.148, 0.3123, 0.6036], ["H", "2i", 0.2201, 0.3329, 0.406], ["H", "2i", 0.2115, 0.6567, 0.5038], ["H", "2i", 0.2256, 0.937, 0.6716], ["H", "2i", 0.2908, 0.8846, 0.0833], ["H", "2i", 0.3441, 0.1311, 0.3254], ["H", "2i", 0.3629, 0.0692, 0.1307], ["H", "2i", 0.3959, 0.629, 0.5987], ["H", "2i", 0.4029, 0.4534, 0.9256], ["H", "2i", 0.4454, 0.2449, 0.615], ["H", "2i", 0.4515, 0.7055, 0.8646], ["H", "2i", 0.5073, 0.5095, 0.7831], ["O", "2i", 0.202, 0.7685, 0.3058], ["O", "2i", 0.2514, 0.1619, 0.8272]], "relaxed_in": "r²SCAN+rVV10", "starting_structure": "a measured one from the Crystallography Open Database"}, "values": {"filled_shells": {"C 2p": {"electrons_per_atom": 2.8, "centre_eV": -4.57, "lower_mark_eV": -8.4, "upper_mark_eV": -1.7}, "H 1s": {"electrons_per_atom": 0.7, "centre_eV": -4.93, "lower_mark_eV": -9.5, "upper_mark_eV": -2.2}, "O 2p": {"electrons_per_atom": 4.6, "centre_eV": -3.51, "lower_mark_eV": -6.7, "upper_mark_eV": -0.2}}, "shares_within_0.3_eV_of_the_valence_band_top_percent": {"O 2p": 58, "C 2p": 37, "H 1s": 3, "the rest": 3}, "shares_within_0.3_eV_of_the_conduction_band_bottom_percent": {"C 2p": 56, "O 2p": 23, "H 1s": 13, "the rest": 8}, "shares_of_the_highest_filled_state_percent": {"O 2p": 57, "C 2p": 39, "H 1s": 2, "the rest": 2}, "shares_of_the_lowest_empty_state_percent": {"C 2p": 57, "O 2p": 21, "H 1s": 14, "the rest": 8}}, "ground_state": {"method": "r²SCAN+rVV10", "program": "our DFT code", "energy_above_hull_meV_per_atom": 152, "magnetic_order": "none"}, "notes_on_the_results": {"notes": ["The remaining notes are on the crystal's structure and ground state.", "Its volume ends 6% smaller than in the measured structure from which it began. The calculation leaves out thermal and zero-point expansion."]}, "run_times": {"this_property": ["Our DFT code, r²SCAN+rVV10 single point with density of states (60 atoms, 75 k-points, 500-point k-mesh for the density of states): 1.8 min on 16 vCPUs (AMD EPYC)."]}}